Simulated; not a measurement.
{"material": "amorphous Zr₂₉Pb₂₃Bi₁₇Te₃₁ oxide", "family": "optical oxide films and glasses", "design": {"base": "Pb", "second": "Te", "second_percent": 31, "third": "Zr", "third_percent": 29, "fourth": "Bi", "fourth_percent": 17}, "nominal_atomic_percent": {"Bi": 6.33, "O": 62.76, "Pb": 8.57, "Te": 11.55, "Zr": 10.8}, "method": "One cell of this glass, which learned potentials quenched from the melt and DFT then relaxed. One cell's values scatter about the glass's. Springs kept the hot anions from pairing. So fast a quench leaves more disorder than a real glass has, and the composition may really crystallise or unmix. VASP then calculated the cells in r²SCAN+rVV10 at one k-point, without spin. A cell counts as relaxed if no force is over 0.15 eV/Å. A learned potential proposes how the ions follow a strain or a field, and directions in which it slides are pinned. That can leave one cell's modulus a fifth too high. The moduli are Voigt's averages, an upper bound. Neighbours are counted within 1.32 times the cation's usual distance to its three nearest anions, and their means are over the cations. The mean bond length averages each kind of bond's median. The formation energy is from the elements' crystals and molecules, whose runs had their own cutoff and k-meshes, with no correction. The electrons' responses are plain r²SCAN's. The spectrum is of independent electrons on a finer mesh, with the empty bands raised by HSE06's shift. Tauc's line is fitted where α is 30,000 to 200,000 per cm, and no gap is given where it ends well below the cells' lowest transitions. The index is at 633 nm, from ε∞ in a finite field, with that spectrum's dispersion.", "check_against_measurements": {"summary": "Against measurements on dense films and bulk glasses of oxides and oxynitrides, this method's mean error, and its root-mean-square error in a change, were: density 1% low and 5% (45 cases); Young's modulus 18% low and 21% (29 cases); index 1% high and 3% (34 cases); dielectric constant κ 3% low and 37% (76 cases); Tauc gap 13% low and 23% (31 cases, and 1 with no value). Over amorphous materials of all sorts, they were 1% high and 2% for 50 bond lengths, and 1% high and 13% for 53 coordination numbers. No formation energy or thermal conductivity was compared.", "properties": {"density": {"bar": "met", "least_change_taken_as_resolved": "12%"}, "Young's modulus": {"bar": "missed, with an error in a change of 21% (23% among films), against a bar of 11% and 64% for predicting no change", "least_change_taken_as_resolved": "26%"}, "refractive index": {"bar": "missed, with an error in a change of 4.1% among films, against a bar of 3.5% and 19% for predicting no change", "least_change_taken_as_resolved": "7%"}, "dielectric constant κ": {"bar": "missed, with an error in a change of 37% (45% among films), against a bar of 15% and 90% for predicting no change", "least_change_taken_as_resolved": "57%"}, "Tauc gap": {"bar": "missed, with an error in a change of 23%, against a bar of 9% and 39% for predicting no change", "least_change_taken_as_resolved": "26%"}, "mean bond length": {"bar": "missed, with an error in a change of 2.7% among films, against a bar of 2% and 22% for predicting no change", "least_change_taken_as_resolved": "4%"}, "mean coordination number": {"bar": "missed, with an error in a change of 13% (15% among films), against a bar of 10% and 69% for predicting no change", "least_change_taken_as_resolved": "17%"}}}, "atoms_in_the_cell": {"Bi": 6, "O": 64, "Pb": 9, "Te": 12, "Zr": 11}, "density_g_per_cm3": 6.697, "youngs_modulus_gpa": 50.613, "mean_coordination": 5.211, "mean_bond_length_angstrom": 2.219, "formation_energy_ev_per_atom": -1.964, "bulk_modulus_gpa": 46.508, "shear_modulus_gpa": 19.192, "failures": [], "structure_from_the_learned_potential": {"cubic_cell_side_angstrom": 11.893, "positions_angstrom": {"Bi": [[1.057, 9.602, 9.009], [7.098, 6.023, 6.778], [1.89, 2.536, 11.677], [7.433, 1.842, 7.837], [10.93, 7.801, 0.089], [8.561, 9.832, 6.453]], "O": [[11.124, 8.952, 3.281], [6.972, 8.348, 6.204], [2.42, 1.3, 1.85], [4.453, 9.516, 4.64], [2.029, 9.628, 3.722], [5.82, 1.076, 3.187], [6.793, 10.851, 4.821], [7.797, 2.758, 9.714], [9.936, 8.318, 6.076], [4.734, 10.955, 9.268], [4.718, 5.643, 1.766], [5.225, 1.499, 8.048], [0.25, 3.336, 7.456], [7.315, 6.456, 2.081], [1.244, 6.36, 11.662], [0.457, 0.887, 6.088], [5.113, 8.308, 2.465], [0.064, 4.893, 2.389], [5.065, 10.19, 11.871], [3.949, 3.157, 3.349], [9.639, 3.278, 0.464], [2.265, 5.774, 7.781], [8.815, 6.26, 7.942], [2.271, 7.898, 9.43], [6.738, 5.579, 11.541], [0.32, 8.51, 7.394], [7.426, 3.697, 6.723], [6.815, 10.589, 2.127], [2.64, 0.947, 8.527], [2.879, 0.884, 4.49], [10.482, 10.176, 11.024], [2.382, 7.652, 1.848], [4.648, 6.402, 9.823], [4.77, 3.633, 10.472], [10.329, 0.975, 10.623], [11.065, 5.885, 6.382], [9.38, 9.266, 8.567], [9.19, 8.789, 1.177], [6.428, 0.657, 11.778], [9.982, 11.331, 4.904], [2.476, 7.408, 5.674], [9.405, 2.181, 3.36], [1.712, 4.057, 10.02], [8.368, 8.747, 3.853], [5.19, 6.903, 4.563], [2.491, 10.42, 11.071], [11.27, 5.559, 8.821], [10.153, 3.464, 5.506], [9.174, 4.605, 2.779], [9.688, 6.163, 0.012], [3.773, 4.73, 5.778], [2.661, 5.842, 3.637], [11.513, 7.798, 9.869], [6.316, 3.943, 4.07], [7.741, 1.573, 5.138], [8.757, 0.176, 0.794], [8.27, 5.68, 5.121], [7.224, 3.18, 0.729], [0.089, 2.373, 0.743], [2.75, 10.121, 7.686], [2.569, 4.025, 1.01], [10.071, 1.402, 7.269], [8.104, 11.648, 9.857], [11.852, 1.724, 3.474]], "Pb": [[5.173, 2.554, 1.074], [3.365, 3.357, 8.509], [3.655, 11.143, 3.023], [11.112, 0.028, 0.628], [10.11, 6.719, 4.304], [3.797, 7.913, 7.661], [3.228, 8.124, 11.582], [5.134, 2.135, 5.109], [0.326, 9.911, 5.214]], "Te": [[2.11, 2.276, 3.437], [4.047, 11.485, 11.001], [7.491, 0.261, 3.611], [3.96, 11.805, 7.654], [7.248, 10.842, 0.283], [2.043, 5.546, 5.85], [10.371, 4.415, 7.36], [9.524, 9.78, 2.75], [9.877, 11.148, 9.514], [5.913, 5.031, 9.92], [0.006, 1.453, 7.813], [5.825, 7.066, 1.146]], "Zr": [[8.412, 4.943, 0.928], [4.698, 5.1, 3.824], [8.28, 3.651, 4.532], [10.48, 1.349, 4.974], [1.74, 5.672, 1.694], [10.475, 7.533, 7.988], [3.206, 8.03, 3.707], [1.143, 5.988, 9.637], [10.805, 3.224, 2.188], [8.372, 1.893, 11.403], [6.242, 8.753, 4.309]]}}, "structure_relaxed_by_dft": {"cubic_cell_side_angstrom": 11.83, "positions_angstrom": {"Bi": [[1.06, 9.558, 9.008], [7.005, 6.053, 6.697], [1.902, 2.492, 11.561], [7.385, 1.797, 7.788], [10.878, 7.789, 0.129], [8.499, 9.794, 6.315]], "O": [[11.154, 8.925, 3.425], [6.894, 8.305, 6.088], [2.365, 1.312, 1.854], [4.443, 9.533, 4.549], [2.015, 9.64, 3.734], [5.745, 1.059, 3.163], [6.718, 10.862, 4.845], [7.68, 2.715, 9.702], [9.896, 8.241, 6.093], [4.696, 10.785, 9.102], [4.621, 5.667, 1.692], [5.191, 1.436, 8.007], [0.214, 3.299, 7.496], [7.208, 6.415, 2.092], [1.231, 6.31, 11.597], [0.5, 0.921, 6.107], [5.046, 8.288, 2.372], [0.084, 4.849, 2.366], [5.163, 10.056, 11.682], [3.94, 3.161, 3.273], [9.574, 3.277, 0.428], [2.245, 5.755, 7.712], [8.722, 6.213, 7.905], [2.297, 7.852, 9.395], [6.653, 5.472, 11.477], [0.318, 8.441, 7.394], [7.342, 3.676, 6.684], [6.778, 10.468, 2.167], [2.616, 0.883, 8.481], [2.862, 0.89, 4.446], [10.382, 10.053, 10.986], [2.316, 7.658, 1.832], [4.67, 6.362, 9.7], [4.708, 3.617, 10.333], [10.25, 0.924, 10.548], [11.007, 5.811, 6.405], [9.285, 9.194, 8.585], [9.206, 8.725, 1.373], [6.433, 0.547, 11.762], [9.916, 11.302, 4.904], [2.421, 7.387, 5.617], [9.374, 2.161, 3.373], [1.699, 4.025, 9.952], [8.408, 8.92, 3.99], [5.165, 6.92, 4.474], [2.58, 10.403, 11.021], [11.158, 5.52, 8.835], [10.077, 3.443, 5.529], [9.134, 4.58, 2.753], [9.574, 6.181, 0.006], [3.776, 4.749, 5.718], [2.636, 5.826, 3.606], [11.493, 7.758, 9.838], [6.28, 3.948, 4.025], [7.617, 1.592, 5.101], [8.75, 0.138, 0.829], [8.229, 5.676, 5.066], [7.184, 3.101, 0.807], [0.073, 2.354, 0.686], [2.672, 10.071, 7.557], [2.571, 3.981, 0.978], [10.022, 1.364, 7.247], [8.035, 11.52, 9.79], [0.005, 1.746, 3.45]], "Pb": [[5.104, 2.493, 1.112], [3.331, 3.308, 8.399], [3.606, 11.129, 2.901], [11.132, 0.02, 0.589], [10.121, 6.69, 4.319], [3.81, 7.853, 7.622], [3.248, 8.117, 11.523], [5.075, 2.168, 5.111], [0.46, 9.916, 5.351]], "Te": [[2.089, 2.295, 3.43], [4.177, 11.405, 10.859], [7.422, 0.289, 3.61], [3.904, 11.701, 7.547], [7.282, 10.692, 0.337], [2.029, 5.524, 5.789], [10.281, 4.381, 7.397], [9.636, 9.826, 2.844], [9.792, 10.994, 9.448], [5.906, 4.967, 9.813], [11.827, 1.425, 7.836], [5.782, 7.046, 1.079]], "Zr": [[8.333, 4.913, 0.922], [4.686, 5.117, 3.749], [8.231, 3.648, 4.512], [10.475, 1.372, 4.983], [1.763, 5.637, 1.659], [10.378, 7.492, 7.992], [3.164, 8.027, 3.666], [1.131, 5.963, 9.584], [10.746, 3.216, 2.152], [8.319, 1.84, 11.365], [6.208, 8.784, 4.171]]}}, "run_times": ["melt and quench on the learned potential PET-MAD-S 1.6 (with VASP's single points, to correct its pressure), 6 runs (97 to 102 atoms): 8,649 to 9,190 s each on 4 vCPUs (AMD EPYC).", "r²SCAN+rVV10 relaxation in VASP, 6 runs (97 to 102 atoms): 456 to 3,992 s each on 16 vCPUs (AMD EPYC, Intel Xeon).", "r²SCAN response to a field in VASP, with no result: 5,646 s on 16 vCPUs (Intel Xeon).", "r²SCAN+rVV10 elastic constants in VASP, 6 runs (97 to 102 atoms): 832 to 1,644 s each on 16 vCPUs (AMD EPYC, Intel Xeon).", "HSE06 levels in VASP, 4 runs (97 to 102 atoms): 266 to 480 s each on 16 vCPUs (Intel Xeon).", "r²SCAN optical spectrum in VASP, 4 runs (97 to 102 atoms): 620 to 1,154 s each on 16 vCPUs (AMD EPYC, Intel Xeon).", "r²SCAN response to a field in VASP, 3 runs (97 to 102 atoms): 1,759 to 3,427 s each on 16 vCPUs (AMD EPYC).", "r²SCAN response to a field in VASP (again, by damped steps, as the Born charges had missed their sum rule), 2 runs (97 to 99 atoms): 2,782 to 2,822 s each on 16 vCPUs (AMD EPYC, Intel Xeon).", "r²SCAN+rVV10 force constants in VASP, 3 runs (97 to 102 atoms): 536 to 613 s each on 16 vCPUs (AMD EPYC, Intel Xeon)."]}